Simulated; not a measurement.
{"property": "adsorption energy", "adsorbate": "Br2", "adsorbate_name": "bromine", "adsorbate_formula": "Br2", "surface": "bare monoclinic HfO₂(-111)", "series": ["Adsorption of the halogens on bare monoclinic HfO₂(-111), changing the halogen", "Adsorption of Br2 on bare oxides, changing the oxide", "Adsorption of Br2 on monoclinic HfO₂(-111), changing how the surface is ended"], "definition": "The energy of the slab with one adsorbate, less those of the relaxed clean slab and the free adsorbate, so that a negative one means binding. It has no zero-point, thermal or spin–orbit term.", "method": "Plane-wave PAW DFT, with a dipole correction and Gaussian smearing of 0.01 eV, extrapolated to none. r²SCAN+rVV10 relaxed the slabs at a cutoff of 570 eV with the Γ point. rev-vdW-DF2, RPBE-D3, HSE06-D3 and ωB97M-V are self-consistent single points on those structures, at 510 eV (570 for ωB97M-V). D3 is the dftd3 library's, with zero damping for RPBE and Becke–Johnson damping for HSE06. The free adsorbate is in a box, at Γ. The DFT code's cutoffs are the middle of a smooth edge, and its single points have its search for lower electronic states. The slab's runs have no spin, and that with the adsorbate was tested for a magnetic state.", "slab": "The slab was cut from the bulk crystal, with 3 trilayers, of which the lowest is held. Its back is bare and relaxed. Its cell has 72 O and 36 Hf, and one adsorbate on one side, which is 0.76 per nm².", "search": "The learned potential PET-MAD with D3 proposed poses from 80 starts and 24 further moves, and a second search proposed other sites for a product. DFT took a few steps in 13 trials, and went on to relax 6. The search was for the whole molecule, and didn't look for its reactions, whose products may lie much lower. Starts were put in contact, so a barrier may lie between the gas and a structure here.", "known_errors": "Against 25 measured energies of small molecules on bare MgO, TiO₂ and ZnO, r²SCAN+rVV10 passed our check. It missed them by 0.12 eV on average (20% of their mean), always binding too strongly, and changes between like cases by 0.08 eV (23%). The other methods' errors in the energies were 9% in rev-vdW-DF2, 17% in RPBE-D3, 24% in HSE06-D3 and 19% in ωB97M-V. None of those adsorbates had Br, so this case counts as unchecked. In 76 adsorptions of molecules on silicon and, less often, its oxide and nitride, mostly weak ones, the mean differences from our values corrected to CCSD(T) were 8% (0.05 eV) for r²SCAN+rVV10, 10% for rev-vdW-DF2, 12% for ωB97M-V, 15% for RPBE-D3 and 17% for HSE06-D3. In 70 random cases, two searches that were at least as thorough as this one differed by over 0.05 eV in five (by up to 1.2 eV, or about 50%), and in a sixth only one of them found a minimum with the molecule whole. So a lower structure is missed in a few per cent or more. In 25 cases, 1.3 to 2 times the area moved the energy by 0.02 eV on average (1%), and 0.19 at most. In 27 cases on nine crystalline faces, a slab half as thick again moved it by 0.01 eV on average (1%) and 0.08 at most, but on rutile TiO₂(110) the thickness moved it by up to 0.3 eV (12%).", "adsorption_energy_eV": {"r²SCAN+rVV10": -0.9, "rev-vdW-DF2": -0.77, "RPBE-D3": -0.67, "HSE06-D3": -0.87, "ωB97M-V": -0.66}, "agreement": "The 5 functionals agree on the sign. They span 0.24 eV, or 27% of r²SCAN+rVV10's value.", "lower_product_from_another_start": {"about": "So in r²SCAN+rVV10 the whole adsorbate is at best metastable. The barrier to this wasn't calculated and may be high, and other products may lie lower.", "binding": "It is split into Br (bonded to the surface's Hf) and Br (bonded to the surface's O). Within the adsorbate 1 Br–Br bond opened.", "energy_from_the_same_zero_eV": {"r²SCAN+rVV10": -1.19, "rev-vdW-DF2": -0.88, "RPBE-D3": -0.71, "HSE06-D3": -1.28, "ωB97M-V": -1.27}}, "log10_of_the_desorption_rate_per_s": {"about": "Only an estimate, which takes the binding energy for the barrier. Its prefactor of 1e15 per second is assumed, and could be off by two or three powers of ten. Each 0.1 eV of error in the energy is about another, and r²SCAN+rVV10 mostly binds too strongly, so the true rate is probably higher, and may lie outside the range. A reaction may come first.", "150 °C": {"r²SCAN+rVV10": 4, "range_over_the_functionals": [4, 7]}, "300 °C": {"r²SCAN+rVV10": 7, "range_over_the_functionals": [7, 9]}}, "in_r²SCAN+rVV10": {"geometry": {"about": "A bond here is a distance within 0.4 Å of the sum of two covalent radii, or 0.3 Å with H.", "binding": "1 of its Br is bonded to 1 Hf of the surface.", "bonds_to_the_surface": {"adsorbate Br to surface Hf (which had bonds to 6 O)": {"ang": [2.76], "bond_index_ICOBI": [0.36]}}, "height_of_its_lowest_Br_over_the_outermost_O_ang": 1.3, "its_most_changed_bonds_free_and_adsorbed_ang": {"Br–Br": [[2.287, 2.367]]}, "largest_move_in_the_slab_but_for_H_ang": {"O": 0.15}, "shortest_distance_to_its_periodic_images_ang": 9.84}, "parts_of_the_energy_eV": {"straining_the_slab": 0.14, "straining_the_adsorbate": 0.04, "joining_the_two_in_those_shapes": -1.08}, "rVV10's_term_within_the_whole_eV": -0.32, "bader_charges_e": {"net_on_the_adsorbate's_atoms": -0.08, "at_its_closest_bonds_before_and_after": {"adsorbate Br": [0.0, 0.01], "surface Hf (which had bonds to 6 O)": [2.69, 2.67]}}, "dipole_of_the_free_adsorbate_debye": 0.0, "shift_of_the_vacuum_level_on_adsorption_eV": -0.16, "vibrations": {"about": "Harmonic and unscaled. The slab is fixed but for atoms bonded to the adsorbate (unless 6.5 or more times as heavy as their partner), so some modes are partly the slab's. The zero-point change is with all of it fixed. The adsorbed list has only modes with over 12% of their kinetic energy on the adsorbate. Modes against the surface are rough, and those under 100 cm⁻¹ aren't listed.", "free_per_cm": [325], "adsorbed_per_cm": [256, 189, 131], "change_of_zero_point_energy_on_adsorption_eV": 0.02}, "structure": {"about": "In Å, from the slab's nearest atom, with z along the outward normal.", "cell_ang": [[11.87, 0.0, 0.0], [-4.945, 11.033, 0.0], [0.0, 0.0, 26.0]], "adsorbate": ["Br -1.69 0.68 1.79", "Br -3.79 1.49 2.54"], "nearest_atoms_of_the_slab": ["O 0.00 0.00 0.00", "Hf -1.93 0.44 -0.94", "O -3.86 -0.11 -0.56", "O -3.07 2.23 -0.78", "Hf -5.07 1.65 -0.66", "O -6.26 0.10 0.06", "O -0.68 1.97 -1.64", "Hf 1.18 1.93 -0.40", "O -2.93 4.68 0.49", "O -5.66 3.72 -0.05"]}}, "orbital_levels_from_the_vacuum_eV": {"about": "A thin slab's edges differ from a thick crystal's, and may be those of either face. An empty level within 1.2 eV of the vacuum is left out.", "r²SCAN+rVV10": {"clean_slab_over_the_whole_zone": {"highest_filled": -6.84, "lowest_empty": -2.36}, "free_adsorbate": {"highest_filled": -7.11, "lowest_empty": -4.46}, "clean_slab_on_the_mesh": {"highest_filled": -6.86, "lowest_empty": -2.3}, "with_the_adsorbate_on_the_mesh": {"highest_filled": -6.71, "lowest_empty": -4.89, "shares_of_those_on_the_adsorbate": [0.0, 0.86]}}, "HSE06": {"clean_slab_over_the_whole_zone": {"highest_filled": -7.52, "lowest_empty": -1.91}, "free_adsorbate": {"highest_filled": -7.71, "lowest_empty": -4.01}, "with_the_adsorbate_on_the_mesh": {"highest_filled": -7.35, "lowest_empty": -4.47, "shares_of_those_on_the_adsorbate": [0.0, 0.87]}}}, "runs_below": "They are those on the slab with its adsorbate, and any that ran out of memory. The references' had like inputs, and are left out with their warnings. The first steps were stopped after six on purpose, which the DFT code can call a failure.", "run_times": ["search for poses with the learned potential PET-MAD-S 1.6.0 and D3 (110 atoms): 988 s on 16 vCPUs (AMD EPYC).", "r²SCAN+rVV10 first steps from several poses in the DFT code, 4 runs (110 atoms): 335 to 642 s each on 8 vCPUs (AMD EPYC, Intel Xeon).", "r²SCAN+rVV10 relaxation, 6 runs (110 atoms): 53 to 436 s each on 8 vCPUs (AMD EPYC, Intel Xeon).", "relaxations with a learned potential, and not DFT (110 atoms): 21 s on one shared H100.", "r²SCAN+rVV10 forces at displaced structures, for vibrations, in the DFT code (110 atoms): 991 s on 8 vCPUs (Intel Xeon).", "r²SCAN+rVV10 single point, 2 runs (110 atoms): 294 to 664 s each on 8 vCPUs (Intel Xeon).", "rev-vdW-DF2 and RPBE single points, 2 runs (110 atoms): 66 to 203 s each on 8 vCPUs (Intel Xeon).", "HSE06 single point, 2 runs (110 atoms): 631 to 733 s each on 8 vCPUs (AMD EPYC).", "ωB97M-V single point, 2 runs (110 atoms): 4,176 to 7,143 s each on 8 vCPUs (Intel Xeon)."]}